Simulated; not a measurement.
{"formula": "NiIn", "space_group": "P6/mmm", "property": "surface energy and work function", "of": {"face": "(1 0 -1 1)", "termination": "half a plane of Ni, with In at 1.04 Å beneath it as cut"}, "method": {"name": "r²SCAN on a slab", "program": "dft", "known_error": "In our r²SCAN tests, work functions were 0.2 eV too low on average and up to 0.7 (37 faces of 16 crystals), and five elements' mean surface energies within 21% of measurement; compounds' are untested."}, "notes": ["The slab has no spin, so any moment that Ni would take up at the face is left out.", "The surface stress is rough: in our test on one face of a metal, it went from 0.8 to 1.9 N/m with the mesh and the thickness.", "The cut leaves half of one plane on each side, and a face that ends in a whole plane can have very different values.", "The cut breaks 24.5 Ni–In (2.61 to 2.64 Å), 6.1 Ni–Ni (2.61 Å) and 3.1 In–In (3.02 Å) bonds per nm², for the two new faces together.", "The slab is bare and stoichiometric. A learned potential (PET-OMat) chose its cut and starting positions, from which r²SCAN relaxed it. A reconstruction may have been missed, and no other thickness was tried."], "caution": "The crystal's structure or ground state is in some doubt; see the notes after the results.", "structure": {"cell": {"a": 5.222, "c": 4.323}, "sites": [["Ni", "3f", 0.5, 0, 0], ["In", "1a", 0, 0, 0], ["In", "2d", "1/3", "2/3", 0.5]], "relaxed_in": "r²SCAN", "starting_structure": "a calculated one from the Materials Project", "slab": {"atoms": 60, "thickness_A": 15.6, "surface_cell": {"a": 5.22, "b": 12.51, "gamma": 90.0}}}, "values": {"surface_energy_J_per_m2": 1.44, "work_function_eV": 4.32, "tensile_surface_stress_averaged_over_directions_N_per_m": 1.0, "outer_atoms_move_out_from_slab_middle_A": {"Ni": -0.25}}, "ground_state": {"method": "r²SCAN", "program": "dft", "energy_above_hull_meV_per_atom": 0, "magnetic_order": "none"}, "notes_on_the_results": {"notes": ["Another cut of this face gives 1.45 J/m², as the mean of its two sides.", "The remaining notes are on the crystal's structure and ground state.", "Learned potentials relaxed some other structures of this formula and put them higher, and DFT didn't calculate them, so one may still be lower."]}, "run_times": {"this_property": ["The learned potential PET-OMat, screening and relaxations of candidate slabs, 3 runs (at most 112 atoms): from 28 s (1 face) to 2.2 min (12 faces) on 16 vCPUs (Intel Xeon), summing to 3.3 min.", "r²SCAN relaxation in a fixed cell, 6 runs (cell with vacuum): from 53 s (24 atoms, 49 k-points, 4 steps) to 13 min (60 atoms, 21 k-points, 4 steps) on 16 vCPUs, summing to 30 min.", "r²SCAN single point, 8 runs: from 33 s (24 atoms, 121 k-points, cell with vacuum) to 3.0 min (60 atoms, 55 k-points, cell with vacuum) on 16 vCPUs, summing to 11 min.", "r²SCAN single point, 3 runs (6 atoms): from 19 s (1,815 k-points) to 1.8 min (2,541 k-points) on 4 vCPUs (Intel Xeon), summing to 3.5 min.", "Together these used 12 vCPU-hours.", "These runs were for 6 cuts of its faces together."]}}